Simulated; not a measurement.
{"formula": "Cu(BF4)F", "space_group": "C2/c", "property": "relaxed structure and formation energy", "method": {"name": "r²SCAN", "program": "dft", "known_error": "On oxides and halides in our tests, it missed measured formation enthalpies by 0.07 eV per atom and volumes by 1% on average. Its competing phases and elements may have used any of our builds. Put on one zero, their energies agreed within 0.13 meV per atom in nine of ten, but about one magnetic run in fifty ended in another state."}, "notes": ["A learned potential took the relaxation's first steps, and DFT finished it. No distortion of lower symmetry was looked for, except any that an order of spins or orbitals brings, so the crystal may be unstable against one.", "The hull is built from a list of measured and predicted phases of these elements, in the same method. Most of those were relaxed by a learned potential and then loosely by DFT, which in a few left the potential's cell as it was.", "In our tests the cohesive energies of 22 transition metals missed by 0.4 eV per atom on average, and a compound carries its elements' errors in proportion.", "A label such as F1 counts that element's sites, in the structure's order.", "The formation energy is relative to fcc Cu, α-rhombohedral B and F₂ molecules.", "r²SCAN can choose the wrong magnetic order, or give one to a crystal that really has none."], "caution": "Some of these results are doubtful; see the notes after them.", "values": {"formation_energy_eV_per_atom": -2.533, "energy_above_hull_meV_per_atom": 0, "cohesive_energy_eV_per_atom": 4.6, "band_gap_eV": 1.63, "gap_is_direct": true, "least_direct_gap_eV": 1.63, "density_g_per_cm3": 3.29, "volume_Å3_per_atom": 12.21, "magnetic_order": "antiferromagnetic", "kind_of_order_is_decided_in_this_method": true, "net_moment_μB_per_formula_unit": 0.0, "dimensions_of_bonding": 3, "is_polar": false, "nearest_neighbours_Å": {"B–F": 1.39, "Cu–F": 1.84}, "neighbours": {"Cu": "6 F (2 at 1.84, 2 at 2.05 and 2 at 2.23 Å) [CuF₆ octahedron, uneven bonds]", "B": "4 F (2 at 1.39 and 2 at 1.42 Å)", "F1": "2 Cu at 1.84 Å (136° apart)", "F2": "1 B at 1.42 Å and 1 Cu at 2.05 Å (B–F–Cu 131°)", "F3": "1 B at 1.39 Å and 1 Cu at 2.23 Å (B–F–Cu 140°)"}, "shortest_distances_of_other_pairs_Å": {"Cu–Cu": 3.41}, "lowest_mixture_of_other_formulas": [{"formula": "BF3", "space_group": "P2_1/c", "share_of_atoms": 0.571, "formation_energy_eV_per_atom": -2.998, "structure_is_from": "the Materials Project"}, {"formula": "CuF2", "space_group": "P2_1/c", "share_of_atoms": 0.429, "formation_energy_eV_per_atom": -1.833, "structure_is_from": "the Materials Project"}], "energy_above_that_mixture_meV_per_atom": -34}, "structure": {"cell": {"a": 6.926, "b": 7.978, "c": 6.825, "beta": 114.98}, "sites": [["Cu", "4a", 0, 0, 0], ["B", "4e", 0, 0.3346, 0.25], ["F", "4e", 0, 0.9131, 0.25], ["F", "8f", 0.0899, 0.2307, 0.1419], ["F", "8f", 0.1593, 0.4329, 0.4001]], "relaxed_in": "r²SCAN", "before_relaxation": {"source": "a calculated one from the Alexandria database", "space_group": "C2/c", "cell": {"a": 7.244, "b": 7.955, "c": 6.875, "beta": 114.4}, "sites": [["Cu", "4a", 0, 0, 0], ["B", "4e", 0, 0.3366, 0.25], ["F", "4e", 0, 0.9057, 0.25], ["F", "8f", 0.086, 0.229, 0.1394], ["F", "8f", 0.1544, 0.4338, 0.3973]]}}, "notes_on_the_results": {"notes": ["Through its 6 F, Cu shares corners with 2 Cu (Cu–F–Cu 136°) and 4 B. Through its 4 F, B shares corners with 4 Cu.", "Learned potentials relaxed some other structures of this formula and put them higher, and DFT didn't calculate them, so one may still be lower. The nearest is in space group P4/n, and is estimated to lie about 20 meV per atom higher.", "The relaxed crystal is itself among the listed phases, one from Alexandria.", "The band gap is direct, at the zone-boundary point k = (0.5, 0.5, −0.5). The valence bands are as high at the zone-boundary point k = (0.5, 0.5, 0), to within 0.01 eV. Here k is in the reciprocal axes of the conventional cell.", "Without a U, the gap in r²SCAN of a compound with moments on an open d shell can be several times too narrow."]}, "run_times": {"relaxation_and_ground_state": ["The learned potential PET-MAD, first guess at the structure, which DFT may not use (14 atoms): 19 s on 4 vCPUs (AMD EPYC).", "r²SCAN single point, 7 runs (14 atoms): from 9 s (63 k-points, light settings) to 14 s (63 k-points, spin-polarised, light settings) on 4 vCPUs (AMD EPYC), summing to 79 s.", "r²SCAN single point, 8 runs (spin-polarised): from 6 s (28 atoms, 36 k-points, light settings) to 17 s (14 atoms, 245 k-points) on 16 vCPUs (AMD EPYC), summing to 77 s.", "r²SCAN relaxation, 2 runs (14 atoms, 63 k-points, spin-polarised): 8 s (8 steps) and 12 s (6 steps) on 16 vCPUs (AMD EPYC).", "r²SCAN single point with band energies, 2 runs (14 atoms, 245 k-points, spin-polarised): 18 s (bands at 90 k-points) and 25 s (bands at 233 k-points) on 16 vCPUs (AMD EPYC).", "Together these used 44 vCPU-minutes."]}}